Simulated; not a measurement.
{"formula": "Rb7NbAs4", "space_group": "Pmn2_1", "property": "effective masses", "method": {"name": "r²SCAN+rVV10 without spin–orbit coupling or phonons, as the bare bands' conductivity masses, averaged over each edge's carriers at 300 K", "program": "The DFT code and BoltzTraP2 26.3.1"}, "notes": ["A carrier's mass is the harmonic mean over directions.", "The distance to the next band is the least at one k-point, among the states within 0.1 eV of the edge.", "Coordinates of k are in the reciprocal axes of the conventional cell.", "The remaining notes are on the crystal's structure and ground state.", "The gap in r²SCAN+rVV10 is typically 20 to 30% too narrow, by our tests."], "caution": "Some of these results are doubtful; see the notes after them.", "values": {"electron_mass_mₑ": 4.3, "electron_masses_by_direction_mₑ": {"along a": 3.4, "along c": 3.4, "along b": 9.7}, "electron_density_of_states_mass_mₑ": 5.4, "effective_density_of_conduction_states_at_300_K_per_cm3": 3.2e+20, "conduction_bottom_at": "Γ", "distance_to_the_next_conduction_band_eV": 0.0, "hole_mass_mₑ": 2.3, "hole_masses_by_direction_mₑ": {"along a": 1.5, "along b": 2.3, "along c": 4.9}, "hole_density_of_states_mass_mₑ": 2.2, "effective_density_of_valence_states_at_300_K_per_cm3": 8.2e+19, "valence_top_at": "zone-boundary point k = (0, 0.5, 0)", "distance_to_the_next_valence_band_eV": 0.02}, "structure": {"cell": {"a": 10.504, "b": 9.487, "c": 8.528}, "sites": [["Rb", "2a", 0, 0.0385, 0], ["Rb", "2a", 0, 0.3439, 0.2059], ["Rb", "2a", 0, 0.9107, 0.4694], ["Rb", "4b", 0.208, 0.5337, 0.4896], ["Rb", "4b", 0.2116, 0.1675, 0.6647], ["Nb", "2a", 0, 0.6787, 0.8676], ["As", "2a", 0, 0.423, 0.7921], ["As", "2a", 0, 0.6868, 0.1591], ["As", "4b", 0.199, 0.8068, 0.7747]], "relaxed_in": "r²SCAN+rVV10", "starting_structure": "a measured one from the Crystallography Open Database"}, "ground_state": {"method": "r²SCAN+rVV10", "program": "dft", "energy_above_hull_meV_per_atom": 0, "magnetic_order": "none"}, "notes_on_the_results": {"on_the_method": {"known_error": "We have no test on bands as narrow as its electrons', whose masses depend strongly on the functional, and whose real carriers often hop as small polarons, while in our tests the holes' masses of nine semiconductors were 13% off HSE06's."}}, "run_times": {"this_property": ["r²SCAN+rVV10 single point with band energies, 7 runs (24 atoms, 3×3×3 k-mesh): from 11 s (bands at 1 k-point) to 2.9 min (bands at 320 k-points) on 16 vCPUs (AMD EPYC), summing to 9.1 min.", "BoltzTraP2, band interpolation and Boltzmann transport (24 atoms, 12 bands, 455 irreducible k-points): 6 s on 4 vCPUs (AMD EPYC).", "Together these used 2.4 vCPU-hours."]}}